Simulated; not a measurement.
{"material": "amorphous SiO₂/largely crystalline HfO₂ with an oxide layer of 50% Be and 50% Ho, at 10.9×10¹⁴ cations/cm²", "family": "thinner and thicker dipole layers between amorphous silica and largely crystalline hafnia", "design": {"dopant": "Ho", "codopant": "Be", "share": 50, "cations": 12}, "added_cations_1e14_per_cm2": {"Be": 5.44, "Ho": 5.44}, "method": "Learned potentials made this structure. NEP89 quenched the two films, and PET-MAD relaxed them, and then, with every mass set to 25 u, melted the middle of the stack at 5000 K, held it at 3200 K for 4.5 ps, cooled it to 1400 K in 9 ps and then to 100 K, and relaxed it. r²SCAN in our DFT code at 500 eV (PAW, Γ point, dipole correction) then relaxed it for up to 12 steps, towards 0.12 eV/Å. Atoms tagged 0 stayed where the potentials put them, and those tagged 2 moved as one body. The undoped stacks' and crystalline oxides' values were calculated beforehand in our DFT code, with the same PAW files. A threshold shift is the vacuum step of a blank, which is the same stack with a layer of HfO₂, less this stack's. The learned potential is poor for open 4f shells, so it melted Y in place of Ho, and only the DFT relaxation tells the two apart. There Ho is trivalent, with its 4f electrons held in the core, so their levels are left out of the gap. The blank's layer has as many cations as this one. What HSE06 adds to the blank is taken from a blank with eight. No cell was tested for whether bonds still join the silica to the hafnia.", "check_against_measurements": "At this dose the method failed its check. With La, Al and Y, mean shifts from the blank were 0.37 V off, where predicting no shift gives 0.29, though the three came out in the measured order. From the stack with no layer, which wasn't the check's zero, they were 0.20 V off. The measured values were interpolated or scaled from other doses, and the other elements and quantities are unchecked at this one. No measured shift was compared for Be. No measured shift was compared for Ho.", "limits": "There is no silicon channel, gate metal or fixed charge, and the layer was put at the interface by hand. The potentials have no explicit long-range electrostatics. PET-MAD's energies favour large dipoles more than r²SCAN's do, so it probably exaggerates differences between layers. The slab's free faces can set its gap. The melt's height is fixed by an assumed volume for each oxide, which the added thickness mostly repeats.", "note": "This is one small glass. Its step scatters from glass to glass by 0.6 to 1.2 V, depending on the layer, so only the mean of many is a prediction. A state's shares are as our DFT code divides it among the atoms, and another division would give other shares.", "caution": "Some of these results are doubtful; see the notes after them.", "zero_of_the_shifts": "The blank only adds HfO₂ to HfO₂, which should shift nothing, yet its vacuum step lies 0.41 ± 0.05 V from that of the stack with no layer, for an unknown cause. So the zero of these shifts is unsure by about that much, and those from the blank were mostly more negative than the measured ones. This layer's mean shift is negative from the blank and positive from the stack with no layer, so the calculation doesn't show which way it moves a threshold.", "threshold_shift_of_all_cells_V": {"mean": -0.375, "standard_error": 0.075, "cells": 128, "mean_from_the_stack_with_no_layer": 0.035}, "r2SCAN": {"vacuum_step_hafnia_less_silica_eV": -1.772, "slab_gap_eV": 3.984, "highest_filled_state_shares": {"Si": 0.03, "O": 0.95, "Hf": 0.0, "Ho": 0.02, "Be": 0.0}, "lowest_empty_state_shares": {"Si": 0.0, "O": 0.41, "Hf": 0.59, "Ho": 0.0, "Be": 0.0}, "threshold_shift_V": 0.046, "largest_force_left_eV_per_angstrom": 0.113, "dopants": {"Be": {"effective_coordination_number": 3.05, "oxygen_bond_angstrom": 1.567, "share_of_its_oxygens_on_Si": 0.59, "share_of_its_oxygens_on_Hf": 0.35}, "Ho": {"effective_coordination_number": 5.5, "oxygen_bond_angstrom": 2.25, "share_of_its_oxygens_on_Si": 0.44, "share_of_its_oxygens_on_Hf": 0.48}}, "Si_O_Si_bridges": 41, "oxygens_on_one_Si": 15, "O_O_bonds": 0}, "structure_from_the_learned_potentials": {"cell_angstrom": [10.5, 10.5, 29.0], "elements": "Si Si O O O O Si Si O Si Si Si O O Si O O O O O Si Si Si O Si Si O O Si Si O Si O O O O O Si Si O O O O O O O O O O O Si O Si O O O Si O O O Si O O O O O O O O Si Si O O O O O O O O Hf Hf O Hf Hf O O Hf O O Hf Hf O O O Hf O O O O O O O Hf O O Hf Hf Hf Hf O O Hf Hf O O O Hf Hf O O O O O O Hf O O Hf Hf O O O O Hf O O Hf O O O Hf O Hf O O Ho Be Ho Ho O Ho O O O O Be Ho Be O Be O Ho Be O O Be O O O O O", "tags": "010100010111011111010101011000001110111100011011101101011010000110011010122222112222222112211212121211111112222112212221112122121212211111221111111111111111111111111111111", "positions_angstrom": [[0.085, 1.847, 6.154], [0.999, 8.028, 9.132], [5.733, 1.923, 8.816], [9.737, 0.032, 11.33], [9.48, 2.924, 5.522], [9.494, 8.159, 6.094], [8.336, 3.964, 6.149], [0.773, 6.534, 14.488], [6.788, 7.422, 5.864], [2.777, 2.583, 11.101], [6.967, 1.687, 9.838], [3.234, 8.367, 13.673], [6.843, 3.628, 5.575], [3.32, 6.041, 11.514], [4.406, 7.216, 11.229], [2.034, 3.842, 11.812], [5.823, 6.526, 11.717], [7.709, 6.258, 15.891], [8.656, 5.58, 6.045], [7.654, 7.04, 13.439], [0.212, 9.227, 6.445], [0.298, 1.151, 11.958], [4.4, 2.756, 8.421], [9.908, 2.326, 12.568], [8.275, 7.118, 6.526], [8.826, 7.116, 9.554], [1.06, 8.679, 10.582], [4.267, 8.167, 5.082], [3.259, 9.254, 5.832], [3.869, 7.798, 8.201], [1.657, 8.867, 5.721], [5.261, 3.991, 5.836], [9.927, 7.44, 14.734], [8.139, 5.817, 10.228], [1.012, 5.901, 12.942], [4.216, 2.88, 5.211], [3.86, 8.448, 12.167], [1.863, 0.536, 14.543], [6.729, 5.844, 12.88], [3.473, 3.099, 9.7], [1.594, 2.156, 5.604], [10.28, 0.24, 5.958], [2.362, 7.375, 8.629], [4.61, 7.725, 9.683], [1.772, 7.879, 14.015], [8.092, 7.309, 8.146], [8.383, 1.476, 9.028], [3.925, 2.083, 12.093], [7.064, 3.168, 10.578], [3.715, 9.208, 7.403], [8.221, 4.289, 10.768], [8.779, 8.506, 10.469], [5.203, 6.975, 5.761], [7.902, 4.661, 12.406], [8.313, 3.641, 7.73], [7.682, 8.802, 15.404], [8.339, 7.414, 14.89], [0.012, 2.103, 7.755], [10.379, 6.833, 9.197], [4.516, 6.73, 7.201], [3.172, 1.799, 5.882], [5.078, 5.465, 5.136], [3.427, 1.845, 7.492], [1.484, 1.564, 10.9], [9.537, 3.639, 9.998], [3.462, 0.288, 5.325], [4.916, 3.97, 7.448], [4.359, 7.474, 14.466], [6.986, 0.363, 10.74], [9.313, 2.744, 8.623], [2.406, 5.198, 12.562], [0.502, 9.185, 8.063], [2.747, 7.709, 18.085], [4.365, 4.292, 22.105], [1.888, 2.536, 23.863], [4.697, 6.041, 23.917], [9.947, 2.534, 23.917], [1.888, 6.039, 23.863], [5.686, 2.511, 20.039], [9.456, 6.094, 18.663], [3.254, 9.538, 22.39], [7.137, 9.54, 23.861], [5.842, 7.787, 23.491], [0.591, 4.284, 23.492], [4.365, 0.789, 22.106], [1.837, 7.789, 21.904], [0.59, 7.785, 23.491], [2.99, 6.032, 20.164], [4.848, 2.73, 16.439], [0.593, 0.785, 23.492], [8.505, 9.537, 22.389], [0.434, 2.589, 19.766], [5.725, 6.053, 20.002], [9.617, 0.786, 22.105], [4.283, 2.54, 18.452], [7.087, 7.785, 21.904], [2.479, 2.028, 14.817], [1.888, 9.537, 23.863], [0.461, 9.515, 19.924], [7.139, 6.04, 23.864], [8.168, 4.584, 18.194], [2.984, 9.46, 20.19], [6.866, 4.212, 19.841], [4.732, 5.823, 16.373], [5.372, 0.82, 18.251], [1.602, 7.817, 19.824], [1.598, 4.296, 19.767], [3.254, 6.041, 22.39], [5.84, 0.788, 23.492], [4.696, 9.538, 23.916], [7.135, 2.537, 23.861], [4.238, 9.648, 18.506], [9.365, 9.389, 18.558], [9.948, 6.035, 23.914], [1.837, 4.288, 21.907], [5.429, 4.314, 18.375], [8.504, 2.535, 22.391], [8.504, 6.036, 22.389], [4.694, 2.541, 23.918], [8.292, 9.556, 20.272], [2.936, 2.606, 20.204], [0.453, 6.092, 20.044], [9.615, 4.284, 22.106], [8.309, 2.558, 20.223], [3.254, 2.54, 22.389], [7.087, 0.787, 21.905], [1.614, 6.378, 15.985], [5.839, 4.289, 23.493], [9.438, 2.785, 18.274], [7.085, 4.289, 21.907], [8.262, 5.997, 20.307], [1.837, 0.79, 21.905], [9.616, 7.787, 22.102], [6.757, 7.812, 19.85], [8.165, 7.679, 18.377], [2.854, 4.267, 18.116], [6.933, 0.863, 19.643], [0.056, 4.925, 14.908], [4.366, 7.79, 22.103], [9.947, 9.535, 23.916], [1.502, 0.832, 19.771], [0.22, 4.493, 18.079], [4.255, 5.992, 18.485], [5.721, 9.591, 19.959], [0.228, 7.735, 17.991], [6.679, 0.968, 16.279], [4.462, 10.338, 15.11], [1.599, 4.03, 16.091], [9.169, 3.492, 14.103], [10.348, 0.732, 18.142], [6.551, 4.34, 16.4], [10.323, 2.494, 16.344], [7.759, 10.325, 17.936], [3.173, 9.946, 14.305], [7.411, 2.807, 15.117], [4.376, 5.837, 14.714], [4.549, 2.667, 14.027], [10.21, 9.114, 10.969], [1.031, 0.368, 13.184], [8.269, 10.08, 10.792], [3.199, 4.887, 14.03], [5.856, 7.801, 16.114], [1.537, 7.376, 17.115], [4.736, 9.654, 16.451], [2.843, 0.819, 18.292], [0.304, 1.04, 16.658], [5.314, 7.788, 18.264], [7.512, 2.269, 17.89], [5.425, 0.777, 14.509], [5.794, 5.098, 14.012], [1.041, 0.054, 15.831]]}, "structure_after_r2SCAN": {"cell_angstrom": [10.5, 10.5, 29.0], "elements": "Si Si O O O O Si Si O Si Si Si O O Si O O O O O Si Si Si O Si Si O O Si Si O Si O O O O O Si Si O O O O O O O O O O O Si O Si O O O Si O O O Si O O O O O O O O Si Si O O O O O O O O Hf Hf O Hf Hf O O Hf O O Hf Hf O O O Hf O O O O O O O Hf O O Hf Hf Hf Hf O O Hf Hf O O O Hf Hf O O O O O O Hf O O Hf Hf O O O O Hf O O Hf O O O Hf O Hf O O Ho Be Ho Ho O Ho O O O O Be Ho Be O Be O Ho Be O O Be O O O O O", "tags": "010100010111011111010101011000001110111100011011101101011010000110011010122222112222222112211212121211111112222112212221112122121212211111221111111111111111111111111111111", "positions_angstrom": [[0.085, 1.847, 6.154], [1.018, 8.056, 9.138], [5.733, 1.923, 8.816], [9.818, 0.113, 11.33], [9.48, 2.924, 5.522], [9.494, 8.159, 6.094], [8.336, 3.964, 6.149], [1.018, 6.851, 14.354], [6.788, 7.422, 5.864], [2.83, 2.711, 11.068], [6.964, 1.72, 9.854], [3.454, 8.63, 13.494], [6.843, 3.628, 5.575], [3.547, 6.14, 11.444], [4.594, 7.34, 11.143], [2.134, 3.996, 11.808], [6.025, 6.704, 11.634], [7.93, 6.621, 15.712], [8.656, 5.58, 6.045], [7.974, 7.167, 13.229], [0.212, 9.227, 6.445], [0.396, 1.251, 11.896], [4.4, 2.756, 8.421], [10.024, 2.433, 12.505], [8.275, 7.118, 6.526], [8.848, 7.174, 9.544], [1.1, 8.735, 10.576], [4.267, 8.167, 5.082], [3.259, 9.254, 5.832], [3.869, 7.798, 8.201], [1.657, 8.867, 5.721], [5.261, 3.991, 5.836], [10.172, 7.762, 14.592], [8.17, 5.854, 10.188], [1.238, 6.176, 12.822], [4.216, 2.88, 5.211], [4.048, 8.632, 11.983], [2.158, 0.773, 14.388], [6.968, 6.003, 12.751], [3.496, 3.218, 9.665], [1.594, 2.156, 5.604], [10.28, 0.24, 5.958], [2.362, 7.375, 8.629], [4.721, 7.791, 9.594], [1.976, 8.203, 13.83], [8.092, 7.309, 8.146], [8.383, 1.489, 9.049], [3.999, 2.215, 12.029], [7.09, 3.228, 10.556], [3.715, 9.208, 7.403], [8.273, 4.327, 10.713], [8.82, 8.589, 10.44], [5.203, 6.975, 5.761], [8.06, 4.74, 12.344], [8.313, 3.641, 7.73], [7.869, 9.11, 15.037], [8.58, 7.711, 14.662], [0.012, 2.103, 7.755], [10.4, 6.863, 9.227], [4.516, 6.73, 7.201], [3.172, 1.799, 5.882], [5.078, 5.465, 5.136], [3.427, 1.845, 7.492], [1.537, 1.717, 10.819], [9.58, 3.658, 9.972], [3.462, 0.288, 5.325], [4.916, 3.97, 7.448], [4.558, 7.709, 14.281], [7.018, 0.429, 10.8], [9.313, 2.744, 8.623], [2.581, 5.371, 12.484], [0.502, 9.185, 8.063], [3.203, 8.065, 17.822], [4.862, 4.67, 21.836], [2.386, 2.915, 23.593], [5.195, 6.42, 23.647], [10.445, 2.912, 23.648], [2.386, 6.417, 23.594], [6.151, 2.861, 19.795], [9.912, 6.464, 18.392], [3.752, 9.916, 22.12], [7.635, 9.918, 23.592], [6.34, 8.166, 23.222], [1.088, 4.662, 23.223], [4.862, 1.168, 21.836], [2.335, 8.167, 21.635], [1.088, 8.163, 23.222], [3.458, 6.406, 19.922], [5.236, 3.08, 16.202], [1.091, 1.163, 23.223], [9.003, 9.916, 22.12], [0.894, 2.976, 19.545], [6.204, 6.42, 19.745], [10.115, 1.164, 21.835], [4.725, 2.892, 18.222], [7.585, 8.163, 21.635], [2.783, 2.259, 14.672], [2.386, 9.915, 23.593], [0.932, 9.889, 19.68], [7.636, 6.418, 23.595], [8.608, 4.956, 17.918], [3.466, 9.812, 19.935], [7.328, 4.574, 19.574], [5.044, 6.136, 16.18], [5.824, 1.177, 17.983], [2.063, 8.197, 19.567], [2.046, 4.671, 19.519], [3.751, 6.419, 22.121], [6.338, 1.166, 23.223], [5.194, 9.916, 23.647], [7.633, 2.915, 23.592], [4.694, 10.007, 18.261], [9.831, 9.767, 18.296], [10.446, 6.414, 23.645], [2.335, 4.666, 21.637], [5.863, 4.664, 18.15], [9.002, 2.913, 22.121], [9.002, 6.414, 22.12], [5.192, 2.919, 23.648], [8.767, 9.956, 19.998], [3.404, 2.984, 19.954], [0.919, 6.473, 19.776], [10.112, 4.662, 21.836], [8.788, 2.93, 19.962], [3.752, 2.918, 22.12], [7.585, 1.165, 21.636], [1.952, 6.719, 15.792], [6.337, 4.667, 23.224], [9.865, 3.154, 18.045], [7.582, 4.667, 21.637], [8.746, 6.363, 20.037], [2.335, 1.168, 21.635], [10.113, 8.165, 21.833], [7.229, 8.178, 19.574], [8.642, 8.058, 18.122], [3.279, 4.619, 17.868], [7.405, 1.23, 19.359], [0.327, 5.268, 14.827], [4.864, 8.168, 21.834], [10.445, 9.913, 23.647], [1.946, 1.216, 19.528], [0.656, 4.837, 17.844], [4.698, 6.349, 18.262], [6.2, 9.956, 19.686], [0.686, 8.122, 17.747], [7.051, 1.32, 16.028], [4.794, 10.658, 14.857], [1.951, 4.39, 15.912], [9.536, 3.752, 13.988], [10.798, 1.139, 17.964], [6.899, 4.672, 16.176], [10.729, 2.823, 16.105], [8.247, 10.7, 17.62], [3.482, 10.213, 14.102], [7.813, 3.128, 14.985], [4.61, 6.087, 14.585], [4.782, 2.948, 13.855], [10.253, 9.19, 10.942], [1.24, 0.551, 13.097], [8.323, 10.173, 10.81], [3.396, 5.096, 13.954], [6.101, 8.117, 15.827], [1.974, 7.765, 16.876], [5.084, 9.997, 16.201], [3.289, 1.188, 18.06], [0.7, 1.385, 16.464], [5.774, 8.143, 18.001], [7.919, 2.636, 17.682], [5.743, 1.124, 14.286], [6.01, 5.316, 13.901], [1.373, 0.294, 15.707]]}, "notes_on_the_results": {"known_limit": "Where our DFT code holds a lanthanide's 4f shell in the core, it uses pslibrary's PAW files with an added f projector. That projector was set by agreement with VASP, so a repeat in VASP isn't wholly independent. "}, "run_times": ["melt and quench of 2 cells with the learned potential PET-MAD, 64 runs (171 atoms): 2,297 to 5,352 s each on 4 vCPUs (AMD EPYC, Intel Xeon).", "r²SCAN relaxation in our DFT code, 128 runs (171 atoms): 134 to 730 s each on 16 vCPUs (AMD EPYC, Intel Xeon).", "HSE06 single point in our DFT code, 4 runs (171 atoms): 404 to 484 s each on 16 vCPUs (AMD EPYC)."]}